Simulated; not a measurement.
{"formula": "C7H9FO2", "space_group": "C2/c", "property": "band gap", "method": {"name": "HSE06, without phonons or spin–orbit coupling, but for the values that name the coupling", "program": "dft", "known_error": ""}, "notes": ["Coordinates of k are in the reciprocal axes of the conventional cell."], "structure": {"cell": {"a": 8.381, "b": 7.9, "c": 20.046, "beta": 90.77}, "sites": [["C", "8f", 0.0731, 0.1755, 0.3436], ["C", "8f", 0.0754, 0.2217, 0.5286], ["C", "8f", 0.0856, 0.1368, 0.135], ["C", "8f", 0.1595, 0.0627, 0.3093], ["C", "8f", 0.1588, 0.3069, 0.9173], ["C", "8f", 0.1806, 0.2442, 0.1016], ["C", "8f", 0.1776, 0.409, 0.7153], ["H", "8f", 0.0753, 0.3318, 0.4957], ["H", "8f", 0.1098, 0.0609, 0.7973], ["H", "8f", 0.1212, 0.2996, 0.3556], ["H", "8f", 0.0932, 0.4992, 0.693], ["H", "8f", 0.1156, 0.1095, 0.5023], ["H", "8f", 0.1318, 0.0117, 0.1469], ["H", "8f", 0.1507, 0.2463, 0.5722], ["H", "8f", 0.1407, 0.3699, 0.0873], ["H", "8f", 0.1732, 0.4216, 0.7698], ["O", "8f", 0.0845, 0.1835, 0.9509], ["O", "8f", 0.0958, 0.443, 0.9047], ["F", "8f", 0.1226, 0.2465, 0.6992]], "relaxed_in": "r²SCAN+rVV10", "starting_structure": "a measured one from the Crystallography Open Database"}, "values": {"band_gap_eV": 3.57, "gap_type": "direct", "valence_top_at": "zone-boundary point k = (0.5, 0.5, −0.5)", "conduction_bottom_at": "zone-boundary point k = (0.5, 0.5, −0.5)", "least_direct_gap_eV": 3.57, "band_gap_with_spin_orbit_eV": 3.57}, "ground_state": {"method": "r²SCAN+rVV10", "program": "dft", "energy_above_hull_meV_per_atom": 242, "band_gap_eV": 2.8, "magnetic_order": "none"}, "notes_on_the_results": {"notes": ["Spin–orbit coupling doesn't change the gap in r²SCAN on this structure, and so is taken not to change HSE06's.", "The remaining notes are on the crystal's structure and ground state.", "Its volume ends 8% smaller than in the measured structure from which it began. The calculation leaves out thermal and zero-point expansion."]}, "run_times": {"this_property": ["HSE06 single point with band energies (76 atoms, 16 k-points, bands at 3 k-points): 42 s on 32 vCPUs (Intel Xeon).", "r²SCAN single point, 2 runs (76 atoms): 12 s (16 k-points) and 26 s (64 k-points) on 16 vCPUs (Intel Xeon).", "r²SCAN single point with band energies, 2 runs (76 atoms, 16 k-points): 10 s (bands at 48 k-points) and 23 s (bands at 18 k-points) on 16 vCPUs.", "r²SCAN+SOC single point with band energies (76 atoms, 16 k-points, with a search for the band edges over many further k-points): 51 s on 16 vCPUs (Intel Xeon).", "Together these used 55 vCPU-minutes.", "Of these, the runs added for a study of the band edges with spin–orbit coupling (methods run: r²SCAN, r²SCAN+SOC) used 33 vCPU-minutes.", "A calculation may also rest on runs that weren't added for it."]}}